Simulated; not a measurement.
{"formula": "Fe4GaSb12", "space_group": "Im-3", "property": "magnetic ground state among collinear orders", "method": {"name": "r²SCAN", "program": "dft", "known_error": "On metals of V to Ni other than oxides and halides in our tests, it told rightly whether a magnet has a net moment or is an antiferromagnet in 82 of 96, made strong magnets' net moments 14% too large on average, and gave moments to 13 of 22 that have no magnetic order. Its competing phases and elements may have used any of our builds. Put on one zero, their energies agreed within 0.13 meV per atom in nine of ten, but about one magnetic run in fifty ended in another state."}, "notes": ["The moments are spins alone, and a site's is that within a sphere whose radius is about 0.4 of its atom's shortest bond.", "The values with spin–orbit coupling rest on a further run, with no atom moved and the spins started along c. All the others leave it out.", "r²SCAN puts the magnetic metals Cr, Fe and Co too low in energy beside many of their compounds, so one that has been made can seem unstable, most of all where that element is among its competing phases.", "Plain r²SCAN's moments in the antiferromagnetic metals that we tested were about right where the measured ones are large, but 1 to 2 μB too high where those are about 2 μB or less. Plain r²SCAN also gives moments, small or large, to many metals that have no magnetic order."], "caution": "Some of these results are doubtful; see the notes after them.", "values": {"magnetic_order": "antiferromagnetic", "kind_of_order_is_decided_in_this_method": true, "net_moment_μB_per_formula_unit": 0.0, "site_moments_μB": {"Fe": [1.67, -1.67]}, "with_spin_orbit": {"sizes_of_spin_moments_μB": {"Fe": 1.68}}, "without_it_on_the_same_k_points": {"sizes_of_spin_moments_μB": {"Fe": 1.67}}, "list_of_orders": [{"order": "the ground state's order (spins opposed in all of the Fe–Fe pairs at 4.59 Å)", "energy_meV_per_magnetic_atom": -48}, {"order": "spins opposed in 2/3 of the Fe–Fe pairs at 4.59 Å", "energy_meV_per_magnetic_atom": -32}, {"order": "spins opposed in half of the Fe–Fe pairs at 4.59 Å", "energy_meV_per_magnetic_atom": -26}, {"order": "spins opposed in 1/3 of the Fe–Fe pairs at 4.59 Å", "energy_meV_per_magnetic_atom": -24}, {"order": "parallel spins (1.2 μB on Fe)", "energy_meV_per_magnetic_atom": 0}]}, "structure": {"cell": {"a": 9.217}, "sites": [["Fe", "8c", 0.25, 0.25, 0.25], ["Ga", "2a", 0, 0, 0], ["Sb", "24g", 0, 0.158, 0.337]], "relaxed_in": "r²SCAN", "starting_structure": "a calculated one from the Alexandria database"}, "ground_state": {"method": "r²SCAN", "program": "dft", "energy_above_hull_meV_per_atom": 103}, "notes_on_the_results": {"notes": ["By their coarse meshes of k-points, the list's energies can be several meV off.", "Spins are opposed in all of the Fe–Fe pairs at 4.61 Å and in none at 6.52 Å. The spins form alternating (111) layers, 2.7 Å apart.", "This is the lowest state found from ten collinear starts. The list's distances and energies, per Fe, are from rougher runs with fewer k-points, on the structure relaxed from parallel spins. With the two compared states relaxed and with the full k-points, this state lies 59 meV per Fe below parallel spins. The list leaves out the state without moments, which lies at +266."]}}